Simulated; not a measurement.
{"formula": "La2HgGe2", "space_group": "P4/mbm", "property": "relaxed structure and formation energy", "method": {"name": "r²SCAN", "program": "our DFT code", "known_error": "On alloys and other crystals with few anions or none in our tests, it missed measured formation enthalpies by 0.05 eV per atom and volumes by 1.5% on average. Its competing phases and elements may have used any of our builds. Put on one zero, their energies agreed within 0.13 meV per atom in nine of ten, but about one magnetic run in fifty ended in another state."}, "notes": ["A learned potential took the relaxation's first steps, and DFT finished it. No distortion of lower symmetry was looked for, except any that an order of spins or orbitals brings, so the crystal may be unstable against one.", "The values with spin–orbit coupling rest on a further run, with no atom moved. All the others leave it out. In our tests on six compounds, our DFT code and VASP differed by 0.01 eV per atom on average in the coupling's effect on the formation energy.", "The hull is built from a list of measured and predicted phases of these elements, in the same method. Most of those were relaxed by a learned potential and then loosely by DFT, which in a few left the potential's cell as it was.", "The states at the Fermi level are averaged over about 0.1 eV.", "Our list of phases has no other structure of this formula, so none was compared."], "values": {"formation_energy_eV_per_atom": -0.81, "energy_above_hull_meV_per_atom": 0, "cohesive_energy_eV_per_atom": 4.03, "band_gap_eV": 0.0, "states_at_fermi_level_per_eV_per_atom": 0.51, "unenhanced_sommerfeld_coefficient_mJ_per_K2_per_mol_of_atoms": 1.2, "density_g_per_cm3": 7.85, "volume_Å3_per_atom": 26.37, "magnetic_order": "none", "formation_energy_with_spin_orbit_eV_per_atom": -0.824, "band_gap_with_spin_orbit_eV": 0.0, "states_at_fermi_level_with_spin_orbit_per_eV_per_atom": 0.5, "dimensions_of_bonding": 3, "is_polar": false, "nearest_neighbours_Å": {"Ge–Ge": 2.5, "Hg–Ge": 3.13, "La–Ge": 3.13}, "neighbours": {"La": "6 Ge (2 at 3.13 and 4 at 3.22 Å), 4 Hg at 3.59 Å and 5 La (1 at 4.02 and 4 at 4.03 Å)", "Hg": "4 Ge at 3.13 Å and 8 La at 3.59 Å", "Ge": "1 Ge at 2.50 Å, 6 La (2 at 3.13 and 4 at 3.22 Å) and 2 Hg at 3.13 Å"}, "lowest_mixture_of_other_formulas": [{"formula": "LaHgGe", "space_group": "C2/m", "share_of_atoms": 0.6, "formation_energy_eV_per_atom": -0.715, "structure_is_from": "Alexandria"}, {"formula": "LaGe", "space_group": "Cmcm", "share_of_atoms": 0.4, "formation_energy_eV_per_atom": -0.942, "structure_is_from": "the Materials Project"}], "energy_above_that_mixture_meV_per_atom": -4}, "structure": {"cell": {"a": 7.779, "c": 4.358}, "sites": [["La", "4g", 0.1828, 0.6828, 0], ["Hg", "2b", 0, 0, 0.5], ["Ge", "4h", 0.3866, 0.8866, 0.5]], "relaxed_in": "r²SCAN", "before_relaxation": {"source": "a calculated one from the Alexandria database", "space_group": "P4/mbm", "cell": {"a": 7.76, "c": 4.382}, "sites": [["La", "4g", 0.1812, 0.6812, 0], ["Hg", "2b", 0, 0, 0.5], ["Ge", "4h", 0.3839, 0.8839, 0.5]]}}, "notes_on_the_results": {"notes": ["The formation energy is relative to double hcp La, solid Hg and diamond Ge.", "The relaxed crystal is itself among the listed phases, one from Alexandria.", "No lower state came from starting with parallel spins."]}, "run_times": {"relaxation_and_ground_state": ["The learned potential PET-MAD, first guess at the structure, which DFT may not use (10 atoms): 11 s on 4 vCPUs (Intel Xeon).", "Our DFT code, r²SCAN single point, 5 runs (10 atoms): from 10 s (128 k-points, light settings) to 33 s (350 k-points) on 4 vCPUs (Intel Xeon), summing to 1.9 min.", "Our DFT code, r²SCAN relaxation (10 atoms, 160 k-points, 6 steps): 11 s on 16 vCPUs (Intel Xeon).", "Our DFT code, r²SCAN single point with band energies (10 atoms, 225 k-points, bands at 108 k-points): 10 s on 16 vCPUs (Intel Xeon).", "Our DFT code, r²SCAN single point with density of states (10 atoms, 64 k-points, 512-point k-mesh for the density of states): 27 s on 4 vCPUs (Intel Xeon).", "Our DFT code, r²SCAN+SOC single point with density of states (10 atoms, 64 k-points, 512-point k-mesh for the density of states): 22 s on 16 vCPUs (Intel Xeon).", "Together these used 22 vCPU-minutes."]}}